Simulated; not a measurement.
{"material": "amorphous B₇₀N₃₀ at 2.230 g/cm³", "family": "covalent amorphous films", "design": {"base": "B", "second": "N", "second_percent": 30, "third": null, "third_percent": 0, "fourth": null, "fourth_percent": 0, "packing": 72}, "nominal_atomic_percent": {"B": 70.0, "N": 30.0}, "method": "One cell of this glass, which learned potentials quenched from the melt and DFT then relaxed. One cell's values scatter about the glass's. Springs hindered gas molecules from forming while it was hot, and where there is Si they also hinder any O from bonding to C or H. The density is an input. So fast a quench leaves far more dangling bonds than a real film has, and the composition may really crystallise or unmix. VASP then calculated the cells in r²SCAN+rVV10 at one k-point, without spin. A cell counts as relaxed if no force is over 0.15 eV/Å. A learned potential proposes how the ions follow a strain or a field, and directions in which it slides are pinned. That can leave one cell's modulus a fifth too high. The moduli are Voigt's averages, an upper bound. Neighbours are counted within 0.4 Å of the sum of their covalent radii but not across four-membered rings, and their means are over the atoms other than hydrogen. The mean bond length averages each kind of bond's median, and leaves out bonds to hydrogen. The formation energy is from the elements' crystals and molecules, whose runs had their own cutoff and k-meshes, with no correction. The electrons' responses are plain r²SCAN's. The spectrum is of independent electrons on a finer mesh, with the empty bands raised by HSE06's shift. The index is at 633 nm, from ε∞ in a finite field, with that spectrum's dispersion. A defect's absorption can pull a cell's index below √ε∞.", "check_against_measurements": {"summary": "Against measurements on deposited films, at their measured densities, this method's mean error, and its root-mean-square error in a change, were: Young's modulus 15% high and 31% (9 cases, and 4 with no value); index 31% high and 76% (10 cases, and 7 with no value); dielectric constant κ 4% low and 23% (13 cases, and 1 with no value). Over amorphous materials of all sorts, they were 1% high and 2% for 50 bond lengths, and 1% high and 13% for 53 coordination numbers. The index did no better than predicting no change. No formation energy or thermal conductivity was compared.", "properties": {"Young's modulus": {"bar": "missed, with an error in a change of 31%, against a bar of 22% and 143% for predicting no change", "least_change_taken_as_resolved": "37%"}, "dielectric constant κ": {"bar": "missed, with an error in a change of 23%, against a bar of 15% and 40% for predicting no change", "least_change_taken_as_resolved": "27%"}, "mean bond length": {"bar": "missed, with an error in a change of 2.7% among films, against a bar of 2% and 22% for predicting no change", "least_change_taken_as_resolved": "4%"}, "mean coordination number": {"bar": "missed, with an error in a change of 13% (15% among films), against a bar of 10% and 69% for predicting no change", "least_change_taken_as_resolved": "17%"}}, "failed": {"refractive index": "an error in a change of 76%, against a bar of 3.5% and 18% for predicting no change"}}, "atoms_in_the_cell": {"B": 70, "N": 30}, "density_g_per_cm3": 2.23, "youngs_modulus_gpa": 253.288, "mean_coordination": 4.16, "mean_bond_length_angstrom": 1.635, "formation_energy_ev_per_atom": -0.412, "pressure_gpa": 1.846, "bulk_modulus_gpa": 165.573, "shear_modulus_gpa": 101.719, "hse06_gap_between_levels_at_gamma_ev": 0.879, "failures": ["It gave no response to a field. Its ε∞ was very uneven or far too large, as a level in the gap can make it, and is left out."], "structure_from_the_learned_potential": {"cubic_cell_side_angstrom": 9.57, "positions_angstrom": {"B": [[5.903, 4.802, 1.999], [0.271, 0.246, 6.433], [6.573, 2.55, 5.856], [3.736, 7.297, 5.62], [4.458, 2.599, 0.005], [2.321, 2.196, 6.092], [9.497, 2.278, 4.081], [2.735, 1.089, 7.6], [1.763, 4.312, 7.843], [6.14, 6.773, 5.974], [7.297, 5.087, 4.067], [5.908, 3.179, 0.34], [4.681, 4.534, 9.525], [1.294, 7.665, 5.408], [0.561, 2.946, 8.228], [7.826, 4.2, 0.423], [4.351, 1.86, 7.994], [2.667, 9.16, 6.833], [0.011, 5.247, 7.647], [6.548, 7.563, 7.562], [5.609, 0.622, 7.552], [1.051, 7.276, 8.96], [3.966, 2.775, 6.555], [3.922, 6.285, 1.726], [2.527, 6.012, 3.904], [3.072, 1.913, 9.141], [8.276, 0.863, 2.364], [7.331, 5.579, 5.771], [5.921, 8.822, 8.605], [2.269, 8.313, 1.385], [6.075, 5.158, 7.996], [2.619, 3.803, 6.428], [6.937, 4.14, 6.788], [9.452, 6.018, 9.123], [5.116, 8.603, 7.155], [9.449, 3.607, 5.2], [1.747, 4.412, 2.211], [8.701, 4.721, 6.325], [9.315, 8.351, 1.288], [7.605, 3.826, 5.224], [7.088, 0.754, 8.359], [1.413, 1.528, 8.89], [7.711, 8.777, 8.551], [0.809, 0.331, 0.356], [1.014, 1.62, 7.142], [3.626, 4.403, 7.422], [5.998, 2.022, 8.704], [3.49, 0.185, 3.022], [7.325, 0.934, 6.617], [9.156, 6.838, 3.724], [8.291, 8.207, 7.047], [1.1, 0.535, 2.691], [6.856, 3.597, 8.42], [4.548, 8.443, 1.298], [0.228, 4.663, 3.977], [1.469, 5.867, 8.426], [7.818, 6.666, 9.361], [7.104, 2.112, 4.169], [4.761, 1.776, 4.462], [6.896, 8.807, 0.963], [2.293, 1.647, 4.548], [1.867, 3.213, 9.395], [9.397, 7.062, 7.816], [7.526, 2.287, 7.631], [1.009, 3.255, 6.49], [8.874, 6.508, 6.212], [8.746, 6.023, 2.01], [4.951, 5.98, 3.908], [8.552, 3.503, 8.492], [5.87, 0.502, 2.699]], "N": [[9.215, 7.312, 2.362], [3.815, 8.306, 6.63], [4.584, 5.067, 8.161], [1.54, 5.072, 3.423], [5.902, 1.535, 3.656], [8.447, 9.498, 6.241], [5.623, 8.491, 0.419], [4.841, 5.316, 1.154], [2.467, 6.911, 5.046], [3.517, 1.195, 4.016], [0.002, 7.104, 5.012], [8.044, 8.099, 0.357], [9.524, 0.321, 1.722], [6.073, 5.309, 3.323], [4.978, 6.69, 5.174], [5.048, 2.548, 5.604], [6.783, 3.815, 1.348], [1.394, 8.861, 6.174], [3.412, 7.511, 1.103], [8.626, 5.376, 3.355], [1.101, 1.511, 3.74], [4.691, 9.277, 2.467], [1.086, 8.373, 0.443], [8.305, 1.806, 3.444], [2.238, 9.278, 2.46], [3.736, 6.066, 3.143], [1.736, 3.794, 1.116], [7.08, 0.183, 2.008], [6.738, 6.377, 8.476], [8.451, 5.555, 0.677]]}}, "structure_relaxed_by_dft": {"cubic_cell_side_angstrom": 9.57, "positions_angstrom": {"B": [[5.834, 4.812, 2.072], [0.254, 0.234, 6.432], [6.609, 2.471, 5.883], [3.727, 7.304, 5.66], [4.485, 2.424, 0.065], [2.348, 2.154, 6.103], [9.522, 2.256, 4.074], [2.694, 1.091, 7.636], [1.802, 4.257, 7.835], [6.16, 6.72, 6.034], [7.27, 4.98, 4.074], [5.859, 3.256, 0.365], [4.704, 4.596, 9.528], [1.269, 7.628, 5.471], [0.544, 2.965, 8.153], [7.615, 4.284, 0.475], [4.357, 1.917, 8.001], [2.648, 9.162, 6.884], [0.045, 5.031, 7.749], [6.518, 7.606, 7.579], [5.624, 0.652, 7.482], [1.063, 7.255, 8.928], [4.011, 2.768, 6.524], [3.893, 6.317, 1.72], [2.534, 6.065, 3.913], [3.045, 1.937, 9.187], [8.302, 0.843, 2.369], [7.282, 5.469, 5.83], [5.949, 8.925, 8.594], [2.3, 8.355, 1.332], [6.058, 5.19, 8.026], [2.64, 3.791, 6.357], [7.094, 3.957, 6.853], [9.444, 5.931, 9.157], [5.117, 8.685, 7.101], [9.461, 3.603, 5.154], [1.707, 4.45, 2.185], [8.694, 4.632, 6.342], [9.34, 8.32, 1.289], [7.611, 3.714, 5.111], [7.089, 0.787, 8.384], [1.347, 1.523, 8.862], [7.784, 8.793, 8.562], [0.735, 0.315, 0.31], [1.013, 1.611, 7.114], [3.67, 4.368, 7.377], [6.035, 2.036, 8.806], [3.521, 0.222, 2.984], [7.287, 0.873, 6.6], [9.159, 6.798, 3.736], [8.284, 8.202, 7.053], [1.133, 0.552, 2.663], [6.837, 3.682, 8.556], [4.598, 8.479, 1.285], [0.259, 4.701, 3.979], [1.477, 5.821, 8.472], [7.848, 6.668, 9.3], [7.133, 2.209, 4.103], [4.783, 1.839, 4.398], [6.928, 8.777, 1.019], [2.322, 1.617, 4.554], [1.813, 3.192, 9.393], [9.283, 7.017, 7.899], [7.473, 2.304, 7.591], [1.03, 3.221, 6.412], [8.812, 6.428, 6.223], [8.716, 6.007, 2.027], [4.945, 6.058, 3.929], [8.519, 3.662, 8.097], [5.9, 0.529, 2.703]], "N": [[9.231, 7.288, 2.368], [3.8, 8.321, 6.649], [4.544, 5.108, 8.168], [1.55, 5.128, 3.402], [5.919, 1.636, 3.573], [8.411, 9.445, 6.211], [5.663, 8.562, 0.398], [4.772, 5.31, 1.187], [2.452, 6.907, 5.091], [3.544, 1.238, 3.965], [9.545, 7.029, 5.057], [8.058, 8.099, 0.363], [9.539, 0.306, 1.707], [6.056, 5.378, 3.34], [4.976, 6.691, 5.231], [5.079, 2.556, 5.574], [6.714, 3.809, 1.462], [1.361, 8.819, 6.241], [3.443, 7.557, 1.064], [8.609, 5.371, 3.37], [1.121, 1.478, 3.744], [4.729, 9.286, 2.469], [1.095, 8.367, 0.4], [8.341, 1.829, 3.396], [2.278, 9.335, 2.385], [3.734, 6.19, 3.152], [1.616, 3.826, 1.091], [7.119, 0.124, 2.074], [6.67, 6.414, 8.509], [8.412, 5.52, 0.689]]}}, "run_times": ["melt and quenches on learned NEPs in LAMMPS, and an anneal on PET-MAD-S 1.6, 6 runs (100 atoms): 4,762 to 5,986 s each on 4 vCPUs (AMD EPYC).", "r²SCAN+rVV10 relaxation in VASP, 4 runs (100 atoms): 394 to 806 s each on 16 vCPUs (AMD EPYC, Intel Xeon).", "r²SCAN response to a field in VASP, 3 runs (100 atoms): 722 to 1,315 s each on 16 vCPUs (AMD EPYC, Intel Xeon).", "r²SCAN+rVV10 force constants in VASP, 3 runs (100 atoms): 449 to 705 s each on 16 vCPUs (AMD EPYC).", "r²SCAN+rVV10 elastic constants in VASP, 4 runs (100 atoms): 981 to 1,826 s each on 16 vCPUs (AMD EPYC).", "HSE06 levels in VASP, 3 runs (100 atoms): 64 to 85 s each on 16 vCPUs (AMD EPYC).", "r²SCAN optical spectrum in VASP, 3 runs (100 atoms): 141 to 306 s each on 16 vCPUs (AMD EPYC, Intel Xeon)."]}